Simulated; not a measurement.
{"formula": "Cr3MnAl2", "space_group": "P4mm", "property": "optical response and colour of a metal", "method": {"name": "r²SCAN", "program": "dft", "known_error": "In our tests on 21 metals, its reflectance near 633 nm missed the measured one by 4 percentage points in the median, but by 19 to 28 in copper, TiN and AuAl₂, and in an earlier test by 38 in VN."}, "notes": ["The spectrum is that of independent particles, without local fields or spin–orbit coupling. The free electrons' damping isn't calculated, but taken as 0.1 eV. The transitions between bands are smeared by 0.1 eV, and their lifetimes, which would smooth peaks and dips, are left out.", "A reflectance is a flat surface's at normal incidence, and the colour is that of its mirror reflection in daylight. They and ε are means over polarisations. The film is free-standing and has that mean ε, and the sunlight is AM1.5G. The sphere is far smaller than the wavelength, and a value for a range is a mean over photon energy.", "These are the figures of the magnetic order that is given, and can change much with that order. The plasma energy and colour can be far off if the moments are false.", "The lowest plasmon is taken as the first energy at which ε₁ rises through zero with an ε₂ under 2, or under 5 if that zero is sharp. The strongest peak of energy loss can lie far higher. Over 8 eV ε₁ often grazes zero, so the plasmon can be many eV wide, and another zero could have counted. Its energy hasn't been tested against measurement.", "The remaining notes are on the crystal's structure and ground state.", "r²SCAN puts the magnetic metals Cr, Fe and Co too low in energy beside many of their compounds, so one that has been made can seem unstable, most of all where that element is among its competing phases.", "r²SCAN can give a metal moments that are too large, or that the real one lacks, and can choose the wrong order.", "r²SCAN's large moments on Cr made several metals' volumes over 5% too large in our tests."], "values": {"unscreened_plasma_energy_of_free_electrons_eV": 2.13, "least_unscreened_plasma_energy_over_polarisations_eV": 1.35, "polarisation_of_plasmon_and_onset": "across c", "lowest_plasmon_eV": 17.59, "interband_onset_eV": null, "reflectance_percent": {"450 nm": 51, "550 nm": 52, "633 nm": 51, "650 nm": 51}, "permittivity_at_633_nm": {"ε1": 9.3, "ε2": 22}, "interband_ε2": {"0.5 eV": 39, "0.75 eV": 22, "1 eV": 20, "1.25 eV": 25, "1.5 eV": 26, "2 eV": 22, "3 eV": 17, "5 eV": 9.2}, "colour_CIELAB": {"L*": 77, "a*": -2, "b*": 1, "C*": 2}, "sunlight_absorbed_by_an_opaque_piece_percent": 48, "daylight_through_a_10_nm_film_percent": 19, "width_of_hyperbolic_range_eV": 0.0, "absorption_of_a_small_sphere_in_water_um2_per_um3": {"400 to 700 nm": 11, "700 to 1350 nm": 3.8}, "mean_interband_ε2_from_800_to_2500_nm": 25}, "structure": {"cell": {"a": 3.049, "c": 8.81}, "sites": [["Cr", "1a", 0, 0, 0], ["Cr", "1a", 0, 0, 0.348], ["Cr", "1b", 0.5, 0.5, 0.4979], ["Mn", "1b", 0.5, 0.5, 0.8444], ["Al", "1a", 0, 0, 0.6728], ["Al", "1b", 0.5, 0.5, 0.1743]], "relaxed_in": "r²SCAN", "starting_structure": "a calculated one from the Materials Project"}, "ground_state": {"method": "r²SCAN", "program": "dft", "energy_above_hull_meV_per_atom": 49, "magnetic_order": "ferrimagnetic"}, "notes_on_the_results": {"notes": ["The free electrons' plasma energy is 2.13 eV (2.4 across c and 1.3 along c). The plasmon is given for light polarised across c, where the crystal conducts best. That polarisation's ε₁ first rises through zero at 0.37 eV, but with an ε₂ of 58 that is too damped to count as a plasmon. The lowest zero that is sharp, or has little loss, is the plasmon at 17.59 eV.", "Up to 8 eV, the mean ε₂ of the transitions between bands has local peaks of 26 at 1.4 eV and 9.0 at 6.9 eV. For light polarised across c, the ε₂ of the transitions between bands is already over 1 at 0.3 eV, the lowest energy that is looked at, so no onset is given. A clear window, in which it stays under 1 just above the plasmon, is looked for only where the plasmon lies under 5 eV.", "At 633 nm, depending on the polarisation, it reflects 48% across c and 56% along c, a contrast of 8 points.", "The absorption of a small sphere of it in water has no strong, clear peak between 0.5 and 5 eV, but rises to 58 μm² per μm³ by 5 eV. The sphere's plasmon needs ε₁ near −3.5 and a small ε₂.", "From 6.12 eV to 6.67 eV, ε₁ is negative for one polarisation and positive for another, and that is the widest of several such stretches. But to count as hyperbolic it has to be larger in size than ε₂ in both, and no such range is 0.05 eV wide. Within that stretch it comes nearest at 6.44 eV, where ε is 0.56 + 7.3i across c and −1.0 + 6.0i along c."]}, "run_times": {"this_property": ["r²SCAN single point with independent-particle optics (6 atoms, 1,024 k-points, 47 empty bands, k·p interpolation between the k-points, spin-polarised): 22 min on 4 vCPUs (AMD EPYC)."]}}